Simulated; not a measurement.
{"formula": "CuHf4S8", "space_group": "F-43m", "property": "optical response and colour of a metal", "method": {"name": "r²SCAN", "program": "dft", "known_error": "In our tests on 21 metals, its reflectance near 633 nm missed the measured one by 4 percentage points in the median, but by 19 to 28 in copper, TiN and AuAl₂, and in an earlier test by 38 in VN."}, "notes": ["The spectrum is that of independent particles, without local fields or spin–orbit coupling. The free electrons' damping isn't calculated, but taken as 0.1 eV. The transitions between bands are smeared by 0.1 eV, and their lifetimes, which would smooth peaks and dips, are left out.", "A reflectance is a flat surface's at normal incidence, and the colour is that of its mirror reflection in daylight. They and ε are means over polarisations. The film is free-standing and has that mean ε, and the sunlight is AM1.5G. The sphere is far smaller than the wavelength, and a value for a range is a mean over photon energy.", "The lowest plasmon is taken as the first energy at which ε₁ rises through zero with an ε₂ under 2, or under 5 if that zero is sharp. The strongest peak of energy loss can lie far higher."], "structure": {"cell": {"a": 10.325}, "sites": [["Cu", "4a", 0, 0, 0], ["Hf", "16e", 0.3775, 0.3775, 0.3775], ["S", "16e", 0.128, 0.128, 0.128], ["S", "16e", 0.6224, 0.6224, 0.6224]], "relaxed_in": "r²SCAN", "starting_structure": "a calculated one, made by putting other elements into a structure from the Materials Project or the Crystallography Open Database and relaxing it with the learned potential PET-OMat"}, "values": {"unscreened_plasma_energy_of_free_electrons_eV": 2.59, "lowest_plasmon_eV": 0.88, "interband_onset_eV": null, "width_of_clear_window_above_plasmon_eV": 0.48, "reflectance_percent": {"450 nm": 31, "550 nm": 37, "633 nm": 28, "650 nm": 27}, "permittivity_at_633_nm": {"ε1": 10, "ε2": 1.5}, "interband_ε2": {"0.5 eV": 0.64, "0.75 eV": 0.41, "1 eV": 0.58, "1.25 eV": 0.72, "1.5 eV": 1.1, "2 eV": 1.5, "3 eV": 7.5, "5 eV": 4.4}, "colour_CIELAB": {"L*": 65, "a*": -11, "b*": 4, "C*": 12}, "sunlight_absorbed_by_an_opaque_piece_percent": 71, "daylight_through_a_10_nm_film_percent": 49, "absorption_of_a_small_sphere_in_water_um2_per_um3": {"400 to 700 nm": 9.2, "700 to 1350 nm": 2.4}, "mean_interband_ε2_from_800_to_2500_nm": 0.67}, "ground_state": {"method": "r²SCAN", "program": "dft", "energy_above_hull_meV_per_atom": 14, "magnetic_order": "none"}, "notes_on_the_results": {"notes": ["With the transitions between bands, the lowest plasmon lies at 0.88 eV, where the mean ε₁ rises through zero and ε₂, with the free electrons' part, is 1.4.", "Up to 8 eV, the mean ε₂ of the transitions between bands has local peaks of 11 at 2.4 eV and 9.1 at 7.2 eV. It is already over 1 at 0.3 eV, the lowest energy that is looked at, so no onset is given. But it falls under 1 higher up. Counting only energies below 5 eV, it stays there longest from 0.43 eV, and that stretch ends at 1.36 eV. It stays under 1 from the plasmon up to 1.36 eV, which is a clear window of 0.48 eV.", "Between 0.5 and 5 eV, a small sphere of it in water absorbs with its most prominent peak at 0.77 eV, where its cross-section for each volume is 43 μm² per μm³ and ε is −3.1 + 1.8i. The sphere's plasmon needs ε₁ near −3.5 and a small ε₂.", "The remaining notes are on the crystal's structure and ground state.", "The ground state's Fermi level lies about 0.7 eV above a gap of about 0.6 eV, with 1 electron between them for every 13 atoms."]}, "run_times": {"this_property": ["r²SCAN single point with independent-particle optics (13 atoms, 6×6×6 k-mesh, 187 bands, k·p interpolation between the k-points): 81 s on 4 vCPUs (AMD EPYC)."]}}